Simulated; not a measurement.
{"formula": "SrLa4Bi5", "space_group": "Immm", "property": "electric field gradients and quadrupole couplings", "method": {"name": "r²SCAN+rVV10", "program": "dft", "known_error": "In our tests on 74 crystals, 83 quadrupole couplings of various elements lay typically 10% from the measured ones, and within 25% four times in five, though small ones can be far off."}, "notes": ["The gradients are for atoms at rest. Vzz is the tensor's principal value of largest size. A coupling is the size of eQVzz/h, for the isotope's tabulated quadrupole moment Q (Stone, IAEA, INDC(NDS)-0833, 2021, and for Bi arXiv:2503.19488). A site's number counts its element's sites in the structure's order. The gradients are calculated with harder PAW data than usual, which can change the gradients at elements other than Bi by about a tenth.", "Spin–orbit coupling is left out, which can move the gradients at and beside Bi. In our tests it moved some heavy elements' by next to nothing, and Bi's in Bi₂Se₃ by over half."], "caution": "Some of these results are doubtful; see the notes after them.", "structure": {"cell": {"a": 4.7, "b": 6.649, "c": 23.575}, "sites": [["Sr", "2a", 0, 0, 0], ["La", "4i", 0, 0, 0.2006], ["La", "4i", 0, 0, 0.4013], ["Bi", "2d", 0.5, 0, 0.5], ["Bi", "4j", 0.5, 0, 0.1045], ["Bi", "4j", 0.5, 0, 0.301]], "relaxed_in": "r²SCAN+rVV10", "starting_structure": "a calculated one from the Alexandria database"}, "values": {"sites": {"Sr": {"Vzz_1e21_V_per_m2": -1.58, "asymmetry": 0.42, "isotope": "87Sr", "quadrupole_coupling_size_MHz": 11.7, "highest_NQR_line_MHz": 1.92}, "La1": {"Vzz_1e21_V_per_m2": 1.15, "asymmetry": 0.35, "isotope": "139La", "quadrupole_coupling_size_MHz": 5.72, "highest_NQR_line_MHz": 1.21}, "La2": {"Vzz_1e21_V_per_m2": 0.37, "asymmetry": 0.99, "isotope": "139La", "quadrupole_coupling_size_MHz": 1.86, "highest_NQR_line_MHz": 0.357}, "Bi1": {"Vzz_1e21_V_per_m2": -1.89, "asymmetry": 0.36, "Vzz_axis": "along b (towards a neighbouring Sr)", "isotope": "209Bi", "quadrupole_coupling_size_MHz": 19.3, "highest_NQR_line_MHz": 3.19}, "Bi2": {"Vzz_1e21_V_per_m2": -2.7, "asymmetry": 0.82, "Vzz_axis": "along c", "isotope": "209Bi", "quadrupole_coupling_size_MHz": 27.6, "highest_NQR_line_MHz": 4.33}, "Bi3": {"Vzz_1e21_V_per_m2": 3.14, "asymmetry": 0.93, "Vzz_axis": "along c", "isotope": "209Bi", "quadrupole_coupling_size_MHz": 32.0, "highest_NQR_line_MHz": 4.94}}}, "ground_state": {"method": "r²SCAN+rVV10", "program": "dft", "energy_above_hull_meV_per_atom": 44, "magnetic_order": "none"}, "notes_on_the_results": {"notes": ["At Bi1, a coarser mesh of k-points changes the gradient by 18%.", "At Bi2, a coarser mesh of k-points changes the gradient by 14%.", "At Bi3, a coarser mesh of k-points changes the gradient by 10%.", "By Löwdin's projections, Bi1's p orbital along the axis of Vzz holds 1.34 electrons, and the two across it 1.26 each on average; Bi2's p orbital along the axis of Vzz holds 1.30 electrons, and the two across it 1.27 each on average; Bi3's p orbital along the axis of Vzz holds 1.27 electrons, and the two across it 1.28 each on average. These counts move charge from anions to cations, so they compare only between sites with like neighbours, and to about 0.03 electron. In our tests an imbalance of under 0.2 electron followed the gradient poorly.", "At Sr, La1 and La2, a coarser mesh of k-points may change the gradient by up to a quarter, or by 0.04 × 10²¹ V/m² where it is small.", "Where the asymmetry is near 1, Vzz's sign and axis say little.", "The remaining notes are on the crystal's structure and ground state.", "Spin–orbit coupling takes the ground state's density of states at the Fermi level from 0.46 to 0.30 per eV per atom."]}, "run_times": {"this_property": ["r²SCAN+rVV10 single point with electric field gradients, 2 runs (10 atoms, 800 eV cutoff): 47 s (560 k-points) and 1.9 min (1,200 k-points) on 16 vCPUs (AMD EPYC).", "r²SCAN+rVV10 single point (10 atoms, 288 k-points): 23 s on 16 vCPUs (AMD EPYC).", "Together these used 49 vCPU-minutes."]}}